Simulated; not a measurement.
{"formula": "AmZnSbO", "space_group": "P4/nmm", "property": "Bader charges", "method": {"name": "r²SCAN, with Bader's analysis of the density", "program": "our DFT code", "known_error": "In our tests on over 100 crystals, our DFT code's and VASP's mean charges of an element differed by 0.01 e in the median, and by about 0.3 e at most, in perchlorates, where our DFT code's match a calculation with all the electrons."}, "notes": ["A Bader charge is not an oxidation state: in a salt it's usually smaller, and in an alloy it also counts how the atoms share the space.", "Our own script averages the atoms' charges, and gives any maximum of the density on a bond between two like atoms of a non-metal or metalloid to those atoms.", "Electrons between the atoms, as in an electride, count as an atom's unless the density has a maximum there.", "The values leave out spin–orbit coupling.", "The remaining notes are on the crystal's structure and ground state.", "Nearly all the compounds of Am from which the hull is built are copies of like elements' compounds, so a missing competing phase is likelier than usual.", "A partly filled 5f shell has several states in r²SCAN, and a calculation can end in one that is up to 0.1 eV per atom above the lowest, with another gap and another ranking of the magnetic orders. In our tests, r²SCAN's volumes for metals with moments on americium ran from 4 to 15% too large. In our tests against measurement, r²SCAN bound trivalent americium too weakly, by about 0.8 eV for each Am atom, and tetravalent by 0.4. So it can make americium divalent where it really isn't.", "The ground state's moments on americium are the spins alone, without the orbital moments that spin–orbit coupling brings. In trivalent americium, the usual kind, the orbital moment cancels the spin, so americium may really have no moment.", "DFT can miss strong correlation in the 5f bands of americium, so the real states at the Fermi level may be quite different.", "r²SCAN can give a metal moments that are too large, or that the real one lacks, and can choose the wrong order."], "caution": "The crystal's structure or ground state is in some doubt; see the notes after the results.", "values": {"mean_charges_e": {"Am": 1.82, "Zn": 0.31, "Sb": -0.8, "O": -1.32}, "mean_basin_volumes_Å3": {"Am": 20.5, "Zn": 15.7, "Sb": 34.1, "O": 13.0}}, "structure": {"origin_choice": 2, "cell": {"a": 4.092, "c": 9.951}, "sites": [["Am", "2c", 0.25, 0.25, 0.3857], ["Zn", "2a", 0.75, 0.25, 0], ["Sb", "2c", 0.25, 0.25, 0.8219], ["O", "2b", 0.75, 0.25, 0.5]], "relaxed_in": "r²SCAN", "starting_structure": "a guess, made by putting other elements into another crystal's structure, with its cell estimated from like compounds, by learned potentials and a fit to DFT's volumes"}, "ground_state": {"method": "r²SCAN", "program": "our DFT code", "energy_above_hull_meV_per_atom": 0, "magnetic_order": "ferromagnetic"}, "notes_on_the_results": {"notes": ["The remaining notes are on the crystal's structure and ground state.", "Spin–orbit coupling takes the ground state's density of states at the Fermi level from 0.60 to 0.85 per eV per atom. So large a change may come from a sharp peak, and is then unreliable."]}, "run_times": {"this_property": ["Our DFT code, r²SCAN single point with Bader charges (8 atoms, 576 k-points, spin-polarised): 2.3 min on 4 vCPUs (Intel Xeon)."]}}